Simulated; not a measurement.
{"formula": "Pd5Ag2Sb", "space_group": "I4/mmm", "property": "Mössbauer parameters", "of": {"nucleus": "121Sb"}, "method": {"name": "r²SCAN", "program": "dft", "known_error": "In our tests its isomer shifts missed 16 measured ones by 0.5 mm/s on average, and its quadrupole couplings missed 83 measured ones of various elements, three of them Sb's, by 10% in the median."}, "notes": ["The parameters are for atoms at rest. Velocities are for the γ ray of 37.13 keV. The coupling is eQVzz, for the ground level's tabulated quadrupole moment Q of −543 mb (Stone, IAEA, INDC(NDS)-0833, 2021).", "The isomer shift is against InSb, from the density at the nucleus by a straight line that is fitted to the measured shifts of 16 sites. In our tests that line put InSb itself at +0.47 mm/s, and not at zero. How well it ranks similar crystals hasn't been tested.", "Spin–orbit coupling is left out, which can move the gradients at and beside Sb. In our tests it moved some heavy elements' by next to nothing, and Bi's in Bi₂Se₃ by over half."], "structure": {"cell": {"a": 4.12, "c": 15.175}, "sites": [["Pd", "2a", 0, 0, 0], ["Pd", "8g", 0, 0.5, 0.1223], ["Ag", "4e", 0, 0, 0.2493], ["Sb", "2b", 0, 0, 0.5]], "relaxed_in": "r²SCAN", "starting_structure": "a calculated one from the Alexandria database"}, "values": {"sites": {"Sb": {"isomer_shift_mm_per_s": 1.13, "quadrupole_coupling_mm_per_s": 2.01, "Vzz_1e21_V_per_m2": -4.59, "asymmetry": 0, "Vzz_axis": "along c"}}}, "ground_state": {"method": "r²SCAN", "program": "dft", "energy_above_hull_meV_per_atom": 5, "magnetic_order": "none"}, "notes_on_the_results": {"notes": ["By Löwdin's projections, Sb's valence shell holds 1.58 s and 3.13 p electrons, of which the p orbital along the axis of Vzz holds 1.07 electrons, and the two across it 1.03 each on average. These counts move charge from anions to cations, so they compare only between sites with like neighbours, and to about 0.03 electron. In our tests an imbalance of under 0.2 electron followed the gradient poorly. In a few test crystals an s electron was worth about −19 mm/s of shift, and a p electron +1."]}, "run_times": {"this_property": ["r²SCAN single point with electric field gradients (8 atoms, 3,087 k-points): 15 s on 16 vCPUs (AMD EPYC).", "r²SCAN single point with electric field gradients (8 atoms, 1,728 k-points): 31 s on 4 vCPUs (AMD EPYC).", "r²SCAN single point (8 atoms, 800 k-points): 25 s on 4 vCPUs (AMD EPYC).", "Together these used 7.7 vCPU-minutes."]}}